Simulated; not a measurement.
{"material": "amorphous AlYO₃ on monolayer MoS₂", "family": "amorphous insulators on monolayer channels", "design": {"channel": "MoS2", "host": "Y", "guest": "Al", "share": 0.5, "nitrogen": 0}, "what": "one cell of amorphous AlYO₃", "formula": "Al22Y22O66", "method": "Quenched from the melt with the learned potential PET-MAD, which also gave the vibrations, and relaxed with its cell in r²SCAN (our DFT code). The gap with vibrations is from one snapshot, so its difference from the gap at rest is noisy. A gap is at Γ. It passes over one filled level for every 20 anions, and up to as many empty ones that are spread over fewer than ten atoms. The optical permittivity is from r²SCAN in VASP.", "check_against_measurements": {"summary": "This method failed its check, against 20 barriers for holes by photoemission on MoS₂ and WS₂ of one or more layers. A change of insulator was 1.31 eV off (root mean square), where 0.5 was allowed and predicting no change gives 1.28. The values were 1.0 eV off, and the worst, one each of TiO₂ and ZnO, 2.5 eV. Three changes of channel on silica were 0.95 eV off, against 0.57. Six conduction edges by internal photoemission were from 0.4 eV too low to 1.4 eV too high. These figures are from before hydrogen was tethered to the anions in the melt. The channel's gap, which the barrier for electrons subtracts, is unchecked, as are the density, the permittivity and the bonds.", "properties": {}}, "caveats": ["By our own rule, a cell is partly crystallised if its cations' strongest Bragg peak is over half a perfect crystal's. Glassy ones have 0.15 to 0.4 of it, and some lie between.", "The hybrid's gaps of these glasses can miss those of real films by about 2 eV either way. Silica's is 9.9 eV against a measured 8.9 (Afanas'ev and Stesmans, 2000)."], "quench_ps": 13.8, "partly_crystallised": false, "density_g_cm3": 4.142, "optical_permittivity_zz": 3.272, "gap_ev": {"r2scan": 4.313, "hse06": 5.343, "dielectric_dependent_pbe0": 6.596, "dielectric_dependent_pbe0_with_vibrations": 6.245}, "cations": {"Al": {"anions_around": 4.273, "median_bond_angstrom": 1.781}, "Y": {"anions_around": 6.636, "median_bond_angstrom": 2.318}}, "largest_force_left_ev_angstrom": 0.027, "structure_from_learned_potential": {"lattice_angstrom": [[11.319, 0.0, 0.0], [0.0, 11.319, 0.0], [0.0, 0.0, 11.319]], "sites_fractional": [["O", 0.8105, 0.7824, 0.2953], ["Al", 0.7287, 0.8135, 0.9399], ["O", 0.5109, 0.9123, 0.0098], ["O", 0.1637, 0.572, 0.2276], ["Al", 0.7107, 0.4203, 0.1817], ["O", 0.7026, 0.6477, 0.6636], ["Al", 0.071, 0.7978, 0.5604], ["O", 0.3173, 0.0824, 0.9966], ["O", 0.2369, 0.2028, 0.2362], ["Y", 0.5043, 0.5437, 0.0494], ["O", 0.3421, 0.9212, 0.6169], ["Y", 0.7066, 0.5691, 0.834], ["O", 0.1901, 0.0362, 0.8125], ["Y", 0.9838, 0.5383, 0.1628], ["O", 0.9903, 0.609, 0.3649], ["O", 0.4193, 0.5025, 0.5961], ["O", 0.6567, 0.8841, 0.8217], ["Y", 0.109, 0.444, 0.8743], ["Al", 0.1793, 0.9982, 0.9723], ["O", 0.4916, 0.0535, 0.7658], ["O", 0.0419, 0.8492, 0.4062], ["Al", 0.9619, 0.7519, 0.3183], ["Al", 0.9593, 0.5622, 0.6086], ["O", 0.7936, 0.5306, 0.2468], ["Y", 0.6978, 0.0652, 0.892], ["O", 0.0531, 0.0935, 0.9958], ["O", 0.5109, 0.5118, 0.8503], ["O", 0.4168, 0.0158, 0.2016], ["Al", 0.2489, 0.1877, 0.3951], ["Y", 0.3233, 0.6644, 0.6654], ["O", 0.3207, 0.7773, 0.2608], ["O", 0.6448, 0.4247, 0.6708], ["Y", 0.0201, 0.0461, 0.431], ["O", 0.841, 0.4828, 0.5435], ["O", 0.2671, 0.4708, 0.4064], ["Y", 0.9744, 0.2176, 0.133], ["O", 0.4275, 0.2898, 0.7182], ["Y", 0.2474, 0.3837, 0.5873], ["O", 0.6968, 0.4558, 0.0299], ["Al", 0.6436, 0.2054, 0.1658], ["O", 0.4282, 0.7199, 0.4837], ["Al", 0.8155, 0.3467, 0.9778], ["Y", 0.9544, 0.3452, 0.4468], ["O", 0.2401, 0.5101, 0.7411], ["O", 0.1213, 0.2275, 0.474], ["O", 0.62, 0.704, 0.9688], ["O", 0.3909, 0.7082, 0.0272], ["Y", 0.7745, 0.8352, 0.6669], ["Al", 0.2084, 0.9363, 0.6969], ["O", 0.0226, 0.36, 0.2596], ["O", 0.0957, 0.9572, 0.5909], ["O", 0.8384, 0.7349, 0.866], ["O", 0.1855, 0.6971, 0.4989], ["Al", 0.4864, 0.7831, 0.9262], ["Y", 0.4509, 0.5433, 0.3802], ["O", 0.5921, 0.8737, 0.5956], ["O", 0.375, 0.2453, 0.4591], ["O", 0.7839, 0.2806, 0.1409], ["O", 0.5866, 0.869, 0.3484], ["O", 0.8326, 0.0315, 0.7339], ["O", 0.0767, 0.4818, 0.5321], ["O", 0.5765, 0.1447, 0.0417], ["Y", 0.2875, 0.851, 0.4281], ["Al", 0.1413, 0.5694, 0.4001], ["O", 0.8129, 0.4099, 0.837], ["O", 0.6397, 0.1621, 0.5741], ["Al", 0.4821, 0.9126, 0.6991], ["Y", 0.2013, 0.7318, 0.1078], ["Al", 0.6906, 0.5314, 0.5493], ["O", 0.1621, 0.7849, 0.7104], ["O", 0.0064, 0.7517, 0.1687], ["O", 0.8664, 0.1717, 0.4468], ["O", 0.7841, 0.9266, 0.0278], ["O", 0.6613, 0.6573, 0.4444], ["O", 0.1349, 0.2744, 0.7681], ["Al", 0.4924, 0.4366, 0.7168], ["Y", 0.9857, 0.1447, 0.8034], ["Al", 0.5439, 0.181, 0.6999], ["Y", 0.0292, 0.7151, 0.8405], ["O", 0.9618, 0.3899, 0.026], ["O", 0.403, 0.4835, 0.195], ["O", 0.2469, 0.3518, 0.9915], ["Y", 0.2954, 0.2192, 0.8589], ["O", 0.9905, 0.5457, 0.7579], ["O", 0.1053, 0.8568, 0.9539], ["O", 0.1805, 0.9506, 0.1326], ["O", 0.6531, 0.2285, 0.7978], ["O", 0.5874, 0.338, 0.2267], ["Al", 0.5695, 0.7822, 0.4753], ["Al", 0.2663, 0.0478, 0.2145], ["Al", 0.7537, 0.324, 0.726], ["Y", 0.7534, 0.9746, 0.3367], ["O", 0.6439, 0.1216, 0.2922], ["O", 0.4312, 0.7887, 0.7842], ["O", 0.8489, 0.1936, 0.9411], ["O", 0.6056, 0.4387, 0.4436], ["O", 0.5796, 0.6441, 0.2185], ["O", 0.8221, 0.9659, 0.5143], ["Al", 0.7147, 0.6578, 0.2971], ["Al", 0.4558, 0.0481, 0.0553], ["O", 0.946, 0.7237, 0.6117], ["O", 0.9338, 0.0429, 0.2413], ["Al", 0.7995, 0.1138, 0.5868], ["Y", 0.4876, 0.8205, 0.19], ["Y", 0.2432, 0.3949, 0.1861], ["Y", 0.5634, 0.2552, 0.4157], ["O", 0.8686, 0.2439, 0.6608], ["Y", 0.9679, 0.9241, 0.0909], ["O", 0.096, 0.6048, 0.9889], ["O", 0.2289, 0.0311, 0.3713]]}, "structure_after_r2scan": {"lattice_angstrom": [[11.227, -0.107, 0.094], [-0.107, 11.363, -0.143], [0.094, -0.143, 11.332]], "sites_fractional": [["O", 0.8114, 0.7862, 0.2946], ["Al", 0.7301, 0.8164, 0.9406], ["O", 0.5088, 0.9128, 0.0065], ["O", 0.1656, 0.5713, 0.2275], ["Al", 0.7049, 0.4211, 0.1833], ["O", 0.7029, 0.6455, 0.6653], ["Al", 0.0724, 0.7987, 0.5596], ["O", 0.3164, 0.0845, 0.9957], ["O", 0.2432, 0.2028, 0.2399], ["Y", 0.5034, 0.5453, 0.0459], ["O", 0.3459, 0.9251, 0.6173], ["Y", 0.7129, 0.57, 0.834], ["O", 0.1885, 0.0379, 0.8139], ["Y", 0.9844, 0.5364, 0.164], ["O", 0.9901, 0.6107, 0.3653], ["O", 0.4209, 0.5002, 0.5985], ["O", 0.6586, 0.8808, 0.8227], ["Y", 0.1027, 0.4435, 0.873], ["Al", 0.1779, 0.999, 0.9737], ["O", 0.4971, 0.0522, 0.771], ["O", 0.0442, 0.849, 0.4076], ["Al", 0.962, 0.7516, 0.3198], ["Al", 0.9588, 0.5624, 0.6069], ["O", 0.7922, 0.5329, 0.2448], ["Y", 0.6956, 0.0656, 0.8914], ["O", 0.0484, 0.0896, 0.9954], ["O", 0.5138, 0.5129, 0.8493], ["O", 0.4171, 0.016, 0.1994], ["Al", 0.251, 0.1889, 0.3971], ["Y", 0.3242, 0.6644, 0.6609], ["O", 0.3209, 0.7833, 0.257], ["O", 0.648, 0.421, 0.6692], ["Y", 0.0218, 0.0436, 0.4326], ["O", 0.8414, 0.4808, 0.5404], ["O", 0.2668, 0.4708, 0.4045], ["Y", 0.9675, 0.2158, 0.1291], ["O", 0.4297, 0.2882, 0.7221], ["Y", 0.2446, 0.3854, 0.5873], ["O", 0.6929, 0.4543, 0.0321], ["Al", 0.6381, 0.2054, 0.1684], ["O", 0.4277, 0.7165, 0.4798], ["Al", 0.8122, 0.3466, 0.9783], ["Y", 0.9546, 0.3401, 0.447], ["O", 0.2342, 0.5151, 0.7403], ["O", 0.1203, 0.2276, 0.4748], ["O", 0.6206, 0.7057, 0.9693], ["O", 0.391, 0.7072, 0.0248], ["Y", 0.7754, 0.8339, 0.6657], ["Al", 0.2095, 0.9385, 0.6968], ["O", 0.0225, 0.357, 0.2592], ["O", 0.0961, 0.9583, 0.5935], ["O", 0.8423, 0.7374, 0.8691], ["O", 0.1868, 0.699, 0.4959], ["Al", 0.4875, 0.7817, 0.9227], ["Y", 0.4534, 0.5385, 0.3758], ["O", 0.5934, 0.8705, 0.5969], ["O", 0.375, 0.2497, 0.4643], ["O", 0.7788, 0.2826, 0.141], ["O", 0.5838, 0.8712, 0.35], ["O", 0.8312, 0.0326, 0.7328], ["O", 0.0766, 0.4829, 0.5294], ["O", 0.5747, 0.146, 0.0413], ["Y", 0.2924, 0.8526, 0.4274], ["Al", 0.1416, 0.5698, 0.3982], ["O", 0.8144, 0.4093, 0.8391], ["O", 0.6392, 0.1586, 0.5756], ["Al", 0.4829, 0.9126, 0.7005], ["Y", 0.2018, 0.7321, 0.106], ["Al", 0.6918, 0.5315, 0.5484], ["O", 0.1636, 0.7874, 0.7075], ["O", 0.0079, 0.7494, 0.1701], ["O", 0.8629, 0.166, 0.4444], ["O", 0.7822, 0.9314, 0.0301], ["O", 0.6649, 0.66, 0.4455], ["O", 0.1348, 0.2739, 0.7666], ["Al", 0.4946, 0.4357, 0.716], ["Y", 0.9866, 0.1411, 0.8036], ["Al", 0.5452, 0.1801, 0.704], ["Y", 0.0328, 0.713, 0.8388], ["O", 0.9595, 0.3897, 0.027], ["O", 0.4032, 0.4819, 0.1908], ["O", 0.2389, 0.3518, 0.992], ["Y", 0.2927, 0.2205, 0.8604], ["O", 0.9853, 0.5447, 0.7558], ["O", 0.1081, 0.8551, 0.9538], ["O", 0.1773, 0.9538, 0.133], ["O", 0.6559, 0.2289, 0.7996], ["O", 0.5821, 0.3367, 0.233], ["Al", 0.5698, 0.782, 0.4731], ["Al", 0.2667, 0.0478, 0.2167], ["Al", 0.7566, 0.3237, 0.7256], ["Y", 0.7542, 0.981, 0.3387], ["O", 0.6428, 0.1227, 0.2925], ["O", 0.4294, 0.7889, 0.7826], ["O", 0.8488, 0.1945, 0.9407], ["O", 0.6076, 0.4402, 0.4428], ["O", 0.5793, 0.6459, 0.2199], ["O", 0.8247, 0.9637, 0.5146], ["Al", 0.7154, 0.6602, 0.2962], ["Al", 0.4534, 0.0477, 0.0528], ["O", 0.9471, 0.7227, 0.6125], ["O", 0.9356, 0.042, 0.2423], ["Al", 0.7991, 0.1115, 0.5874], ["Y", 0.4909, 0.8226, 0.1869], ["Y", 0.2409, 0.3921, 0.1871], ["Y", 0.5652, 0.255, 0.4214], ["O", 0.8713, 0.2429, 0.6582], ["Y", 0.9665, 0.9188, 0.0935], ["O", 0.0937, 0.6047, 0.9879], ["O", 0.2311, 0.032, 0.3736]]}, "run_times": ["r²SCAN and HSE06 on the channel in our DFT code, 2 runs (3 to 12 atoms): 8 to 30 s each on 16 vCPUs (AMD EPYC, Intel Xeon).", "melt, quench and vibrations of the glass with PET-MAD, 6 runs (110 atoms): 1,494 to 2,301 s each on 4 vCPUs (AMD EPYC).", "r²SCAN relaxation of the glass in our DFT code, 6 runs (110 atoms): 90 to 662 s each on 16 vCPUs (AMD EPYC, Intel Xeon).", "levels of the glass in our DFT code, once with HSE06 and twice with dielectric-dependent PBE0, 6 runs (110 atoms): 173 to 328 s each on 16 vCPUs (AMD EPYC, Intel Xeon).", "melt and quench of the film with PET-MAD, 16 runs (132 atoms): 1,125 to 2,177 s each on 4 vCPUs (AMD EPYC, Intel Xeon).", "relaxation of the sheet on the film with PET-MAD and D3, 16 runs (168 atoms): 234 to 1,370 s each on 4 vCPUs (AMD EPYC, Intel Xeon).", "r²SCAN+rVV10 relaxation of the stack in our DFT code, 16 runs (168 atoms): 54 to 119 s each on 16 vCPUs (AMD EPYC)."]}